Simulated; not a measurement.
{"formula": "Y3RhSi3", "space_group": "C2/m", "property": "Bader charges", "method": {"name": "r²SCAN, with Bader's analysis of the density", "program": "our DFT code", "known_error": "In our tests on over 100 crystals, our DFT code's and VASP's mean charges of an element differed by 0.01 e in the median, and by about 0.3 e at most, in perchlorates, where our DFT code's match a calculation with all the electrons."}, "notes": ["Sites are numbered by element in the order of the structure's list, and are given only where an element's atoms differ by 0.05 e or more.", "A Bader charge is not an oxidation state: in a salt it's usually smaller, and in an alloy it also counts how the atoms share the space.", "Our own script averages the atoms' charges, and gives any maximum of the density on a bond between two like atoms of a non-metal or metalloid to those atoms.", "Electrons between the atoms, as in an electride, count as an atom's unless the density has a maximum there."], "caution": "The crystal's structure or ground state is in some doubt; see the notes after the results.", "structure": {"cell": {"a": 10.578, "b": 4.227, "c": 13.568, "beta": 110.87}, "sites": [["Y", "4i", 0.0228, 0, 0.376], ["Y", "4i", 0.1019, 0, 0.9211], ["Y", "4i", 0.2433, 0, 0.2277], ["Rh", "4i", 0.2528, 0, 0.5834], ["Si", "4i", 0.3681, 0, 0.4562], ["Si", "4i", 0.3865, 0, 0.9243], ["Si", "4i", 0.4518, 0, 0.7628]], "relaxed_in": "r²SCAN", "starting_structure": "a calculated one from the Materials Project"}, "values": {"mean_charges_e": {"Y": 1.57, "Rh": -1.26, "Si": -1.15}, "charges_of_unlike_sites_e": {"Y1": 1.65, "Y2": 1.5, "Y3": 1.56, "Si1": -0.37, "Si2": -1.61, "Si3": -1.48}, "mean_basin_volumes_Å3": {"Y": 16.2, "Rh": 21.6, "Si": 23.8}}, "ground_state": {"method": "r²SCAN", "program": "our DFT code", "energy_above_hull_meV_per_atom": 0, "magnetic_order": "none"}, "notes_on_the_results": {"notes": ["The remaining notes are on the crystal's structure and ground state.", "Learned potentials relaxed some other structures of this formula and put them higher, and DFT didn't calculate them, so one may still be lower."]}, "run_times": {"this_property": ["Our DFT code, r²SCAN single point with Bader charges (14 atoms, 400 k-points): 13 s on 16 vCPUs (AMD EPYC)."]}}